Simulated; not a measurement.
{"layers_of": "Co", "formula": "Co", "series": "Only the coverage changes.", "face": "CoAl(110)", "about": "Part of a network of reactions for the thermal atomic layer deposition of CoAl on itself. The slab was cut from the crystal at rev-vdW-DF2's lattice (a = 2.839 Å), and is 6.2 Å thick, with its lowest 50% of atoms held and Al and Co outermost. It's the face that NiAl and RhAl have lowest in rev-vdW-DF2, and its surface energy is 5% above that of CoAl's own lowest, (210), at the middle of the film's range of chemical potentials. In rev-vdW-DF2's tests of this slab with Cl, CO and an adatom, a finer k-mesh than the energies' moved an energy of adsorption by up to 0.02 eV (0.8%), a wider cell (where the site was the same) by 0.006 eV (0.3%), and more held layers by 0.04 eV (1.9%), where the percentages are of those energies' mean size. The clean slab has no moment in rev-vdW-DF2, but r²SCAN+rVV10 has a magnetic state that is 41 meV an atom lower, which isn't used.", "method": "Plane-wave PAW DFT in our DFT code. rev-vdW-DF2 made the structures and vibrations, from starts that learned potentials proposed, and r²SCAN+rVV10, optB88-vdW and RPBE are single points on those structures. optB88-vdW is close kin to rev-vdW-DF2, so their agreement shows little. RPBE has no dispersion, so it binds large fragments too weakly, to the slab and to each other. A star marks what is adsorbed. Energies are electronic, with no zero-point energy unless they say so. PET-MAD ran with D3 dispersion. The slab is Al32Co32, with its lowest 32 atoms held, in a cell of 0.91 nm² by 22.5 Å, with a dipole correction. Its k-mesh is 2×2 shifted for structures and 3×3 shifted for energies, which are extrapolated from a Gaussian smearing of 0.2 eV. Each energy had a search for lower electronic states. rev-vdW-DF2's also tested for a magnet, and the other methods have spin only where it found one. Each layer is the lowest that was found with every copy whole and touching the slab, and with no atom of the slab over about 1.8 Å from its site. It has to repeat with the cell, so an order that doesn't fit is missed. Copies may not come within bonding distance, of about 1.25 single bonds, except by metal, Si or B atoms, or as bare P. Nothing here tests a layer against breaking up, or against a compound of the film.", "known_errors": ["Against 9 binding energies of H, O and small molecules on Ru, Rh and Ir, derived from measurements, the mean absolute error was 0.33 eV (29% of the mean size) in rev-vdW-DF2, 0.49 (43%) in r²SCAN+rVV10, 0.33 (29%) in optB88-vdW and 0.29 (25%) in RPBE. In rev-vdW-DF2, all of them were too strong. RPBE's error is mostly that of NH₃ and two alkanes, which it binds too weakly or not at all. In rev-vdW-DF2, 7 differences between them of over 0.2 eV (0.61 on average) were 25% off, and 100% had the right sign. So rev-vdW-DF2 missed our pass mark (0.2 eV and 25%, with differences under 50% off and 85% right in sign). Trends between faces are barely tested. No measured case had a halogen, a precursor or a large ligand, or was on Mo or a compound.", "Against the 7 densest layers seen in vacuum on Ru and Rh, the mean absolute error was 0.10 of a layer (17% of the mean size) in rev-vdW-DF2, 0.14 (23%) in r²SCAN+rVV10, 0.10 (17%) in optB88-vdW and 0.08 (14%) in RPBE. Ours end where one more molecule binds by under 30 kT, partly at assumed temperatures, and Cl's and Br's were 56% and 31% too dense in rev-vdW-DF2, though slow sticking may limit the measured ones. Against 2 measured falls of binding with coverage on Ru, the mean absolute error was 0.18 eV (41% of the mean size) in rev-vdW-DF2, 0.15 (34%) in r²SCAN+rVV10, 0.18 (40%) in optB88-vdW and 0.07 (16%) in RPBE. So rev-vdW-DF2 met our pass mark (20% in the layers, and 0.2 eV and 50% in the falls). No measured case was of a large ligand, or on Mo or a compound.", "For 42 random fragments and faces, a search twice as long from another seed differed by 0.010 eV a copy on average over 216 counts (4% of their mean change with coverage), and 0.24 at worst, where no atom of the slab had moved by over 0.8 Å. Where one had, it was 0.037 eV a copy on average over 69 counts (11% of their mean change with coverage), and 0.23 at worst.", "In 54 random cases with no spin in the narrower cells, VASP's r²SCAN+rVV10 gave the changes in a copy's mean energy with coverage within 0.011 eV of this program's on average (2.4% of their mean size), and 0.05 eV at worst."], "search": "At each count the learned potential PET-MAD began 64 to 80 relaxations, of ordered and random arrangements and of changes to the lowest. Another learned potential also ranked the lowest, with short anneals. DFT relaxed up to 4 of each count, and a lower one may exist.", "reaction": "Co(solid) → Co*", "how_to_read": "A further copy's energy is the mean for those added since the row before. Structures have z from the clean slab's highest atom. Only the last listed copy vibrates, with everything else still, and it needn't be a typical one.", "clean_face_in_rev-vdW-DF2": {"sides_Å": [[9.83, 0.0], [-3.28, 9.27]], "repeats_of_its_smallest_cell": 8, "work_function_eV": 5.0, "highest_atoms_Å": "Al 4.92 6.95 -2.12; Al 0.00 6.95 -2.12; Al 3.28 4.64 -2.12; Al 6.56 2.32 -2.12; Al -1.64 4.64 -2.12; Al 1.64 2.32 -2.12; Al 1.64 9.27 -2.12; Al -3.28 9.27 -2.12; Co 5.74 4.64 -2.14; Co 0.82 4.64 -2.14; Co 4.10 2.32 -2.14; Co 4.10 9.27 -2.14; Co -0.82 2.32 -2.14; Co -0.82 9.27 -2.14; Co 2.46 6.95 -2.14; Co -2.46 6.95 -2.14; Al 6.56 5.80 0.00; Al 1.64 5.79 0.00; Al 4.92 3.48 0.00; Al 8.19 1.16 0.00; Al 0.00 3.48 0.00; Al 3.28 1.16 0.00; Al 3.28 8.11 0.00; Al -1.64 8.11 0.00; Co 4.10 5.80 -0.20; Co -0.82 5.80 -0.20; Co 2.46 3.48 -0.20; Co 5.74 1.16 -0.20; Co 7.37 3.48 -0.20; Co 0.82 1.16 -0.20; Co 0.82 8.11 -0.20; Co 5.73 8.11 -0.20"}, "layers": [{"copies": 1, "per_nm²": 1.1, "each_further_copy_eV": {"rev-vdW-DF2": 0.96, "optB88-vdW": 0.91, "RPBE": 0.7, "range": "0.26 eV, 30% of their mean size (0.05 eV without RPBE)", "signs": "agree"}, "in_rev-vdW-DF2": {"copies_by_their_bonds": {"Co to 2 Al and 2 Co": 1}, "bonds_to_the_slab_Å": {"Co–Al": "2.57", "Co–Co": "2.21"}, "mean_bader_charge_e": -0.37, "work_function_eV": 4.61, "moment_of_the_cell_μB": 4.03, "largest_move_of_a_slab_atom_Å": 0.07, "the_last_copy's_wavenumbers_cm-1": "94 150 228", "structure_Å": "Co 1.64 2.32 1.53"}}, {"copies": 4, "per_nm²": 4.4, "each_further_copy_eV": {"rev-vdW-DF2": 0.83, "optB88-vdW": 0.8, "RPBE": 0.68, "range": "0.15 eV, 19% of their mean size (0.03 eV without RPBE)", "signs": "agree"}, "mean_of_all_copies_eV": {"rev-vdW-DF2": 0.86, "optB88-vdW": 0.83, "RPBE": 0.69}, "in_rev-vdW-DF2": {"copies_by_their_bonds": {"Co to 2 Al and 2 Co": 4}, "bonds_to_the_slab_Å": {"Co–Al": "2.35 to 2.74", "Co–Co": "2.25 to 2.72"}, "to_the_nearest_other_copy_Å": "2.27 to 2.34", "contacts_of_bonding_length_between_copies": {"Co–Co": 3}, "mean_bader_charge_e": -0.28, "work_function_eV": 4.4, "moment_of_the_cell_μB": 12.27, "largest_move_of_a_slab_atom_Å": 0.2, "the_last_copy's_wavenumbers_cm-1": "114 171 193", "structure_Å": "Co 5.63 4.62 1.67; Co 5.08 6.85 1.64; Co 6.38 2.41 1.62; Co 3.36 4.50 1.62"}}, {"copies": 8, "per_nm²": 8.8, "each_further_copy_eV": {"rev-vdW-DF2": 0.37, "optB88-vdW": 0.36, "RPBE": 0.28, "range": "0.09 eV, 27% of their mean size (0.01 eV without RPBE)", "signs": "agree"}, "mean_of_all_copies_eV": {"rev-vdW-DF2": 0.62, "optB88-vdW": 0.6, "RPBE": 0.48}, "in_rev-vdW-DF2": {"copies_by_their_bonds": {"Co to 2 Al and 2 Co": 8}, "bonds_to_the_slab_Å": {"Co–Al": "2.35 to 2.85", "Co–Co": "2.31 to 2.78"}, "to_the_nearest_other_copy_Å": "2.33", "contacts_of_bonding_length_between_copies": {"Co–Co": 16}, "mean_bader_charge_e": -0.28, "work_function_eV": 4.78, "moment_of_the_cell_μB": 18.35, "largest_move_of_a_slab_atom_Å": 0.24, "the_last_copy's_wavenumbers_cm-1": "147 161 188", "structure_Å": "Co 9.14 2.46 1.77; Co -0.02 6.84 1.73; Co 0.69 4.49 1.77; Co 8.21 4.75 1.73; Co -3.26 9.38 1.73; Co 1.62 2.20 1.73; Co 2.33 -0.14 1.77; Co 7.50 7.10 1.77"}}, {"copies": 10, "per_nm²": 11.0, "each_further_copy_eV": {"rev-vdW-DF2": 0.37, "optB88-vdW": 0.35, "RPBE": 0.26, "range": "0.11 eV, 34% of their mean size (0.02 eV without RPBE)", "signs": "agree"}, "mean_of_all_copies_eV": {"rev-vdW-DF2": 0.57, "optB88-vdW": 0.55, "RPBE": 0.44}, "in_rev-vdW-DF2": {"copies_by_their_bonds": {"Co to 2 Al and 2 Co": 8, "Co to 2 Al and 1 Co": 2}, "bonds_to_the_slab_Å": {"Co–Al": "2.35 to 2.90", "Co–Co": "2.31 to 2.79"}, "to_the_nearest_other_copy_Å": "2.32 to 2.36", "contacts_of_bonding_length_between_copies": {"Co–Co": 19}, "mean_bader_charge_e": -0.26, "work_function_eV": 4.69, "moment_of_the_cell_μB": 22.58, "largest_move_of_a_slab_atom_Å": 0.22, "the_last_copy_is_bonded": "Co to 2 Al and 2 Co", "the_last_copy's_wavenumbers_cm-1": "140 165 185", "structure_Å": "Co 2.49 0.24 1.78; Co 3.40 4.50 1.75; Co 0.06 -0.05 1.80; Co 8.99 2.08 1.78; Co 1.58 2.37 1.80; Co 4.03 2.27 1.78; Co 7.45 0.05 1.78; Co 1.71 9.39 1.75; Co 4.80 7.09 1.75; Co 6.49 2.20 1.75"}}, {"copies": 12, "per_nm²": 13.2, "each_further_copy_eV": {"rev-vdW-DF2": 0.03, "optB88-vdW": 0.02, "RPBE": -0.04, "range": "0.07 eV, of values near zero (0.01 eV without RPBE)", "signs": "too near zero to tell"}, "mean_of_all_copies_eV": {"rev-vdW-DF2": 0.48, "optB88-vdW": 0.46, "RPBE": 0.36}, "in_rev-vdW-DF2": {"copies_by_their_bonds": {"Co to 2 Al and 1 Co": 6, "Co to 2 Al and 2 Co": 6}, "bonds_to_the_slab_Å": {"Co–Al": "2.34 to 2.89", "Co–Co": "2.34 to 2.76"}, "to_the_nearest_other_copy_Å": "2.31 to 2.43", "contacts_of_bonding_length_between_copies": {"Co–Co": 27}, "mean_bader_charge_e": -0.27, "work_function_eV": 4.93, "moment_of_the_cell_μB": 25.41, "largest_move_of_a_slab_atom_Å": 0.19, "the_last_copy_is_bonded": "Co to 2 Al and 1 Co", "the_last_copy's_wavenumbers_cm-1": "132 152 185", "structure_Å": "Co 5.98 4.75 1.82; Co 4.88 0.08 1.81; Co 8.77 2.20 1.82; Co 0.04 6.87 1.81; Co 2.49 7.22 1.82; Co -3.33 9.19 1.77; Co 8.28 4.62 1.81; Co 4.07 9.29 1.81; Co 6.47 2.33 1.81; Co 7.40 6.94 1.81; Co 4.97 7.03 1.77; Co -0.85 9.00 1.82"}}, {"copies": 14, "per_nm²": 15.4, "each_further_copy_eV": {"rev-vdW-DF2": -0.12, "optB88-vdW": -0.1, "RPBE": -0.21, "range": "0.11 eV, 77% of their mean size (0.02 eV without RPBE)", "signs": "agree"}, "mean_of_all_copies_eV": {"rev-vdW-DF2": 0.39, "optB88-vdW": 0.38, "RPBE": 0.28}, "in_rev-vdW-DF2": {"copies_by_their_bonds": {"Co to 2 Al and 2 Co": 14}, "bonds_to_the_slab_Å": {"Co–Al": "2.40 to 2.83", "Co–Co": "2.36 to 2.80"}, "to_the_nearest_other_copy_Å": "2.35 to 2.43", "contacts_of_bonding_length_between_copies": {"Co–Co": 31}, "mean_bader_charge_e": -0.24, "work_function_eV": 5.0, "moment_of_the_cell_μB": 30.54, "largest_move_of_a_slab_atom_Å": 0.16, "the_last_copy's_wavenumbers_cm-1": "138 153 178", "structure_Å": "Co -0.15 7.06 1.83; Co 3.42 4.53 1.83; Co 1.60 2.26 1.82; Co 8.15 4.58 1.82; Co 8.97 2.25 1.84; Co -2.49 6.93 1.81; Co 4.09 2.28 1.82; Co 0.02 -0.01 1.81; Co 6.54 2.33 1.81; Co 5.77 4.66 1.82; Co 2.46 0.04 1.82; Co 7.42 0.07 1.84; Co 4.95 0.06 1.82; Co 4.96 7.01 1.82"}}, {"copies": 16, "per_nm²": 17.6, "each_further_copy_eV": {"rev-vdW-DF2": -0.53, "optB88-vdW": -0.52, "RPBE": -0.62, "range": "0.10 eV, 18% of their mean size (0.01 eV without RPBE)", "signs": "agree"}, "mean_of_all_copies_eV": {"rev-vdW-DF2": 0.28, "optB88-vdW": 0.27, "RPBE": 0.16}, "in_rev-vdW-DF2": {"copies_by_their_bonds": {"Co to 2 Al and 2 Co": 16}, "bonds_to_the_slab_Å": {"Co–Al": "2.43 to 2.80", "Co–Co": "2.40 to 2.80"}, "to_the_nearest_other_copy_Å": "2.46", "contacts_of_bonding_length_between_copies": {"Co–Co": 32}, "mean_bader_charge_e": -0.25, "work_function_eV": 5.24, "moment_of_the_cell_μB": 33.8, "largest_move_of_a_slab_atom_Å": 0.11, "the_last_copy's_wavenumbers_cm-1": "145 152 167", "structure_Å": "Co 4.10 2.32 1.86; Co 0.82 4.63 1.86; Co 5.74 4.63 1.86; Co 1.64 2.32 1.84; Co 0.00 6.95 1.84; Co 6.56 2.32 1.84; Co 9.02 2.32 1.86; Co 2.46 0.00 1.86; Co 4.92 0.00 1.84; Co 8.20 4.63 1.84; Co 9.84 0.00 1.84; Co 7.38 0.00 1.86; Co 7.38 6.95 1.86; Co 4.92 6.95 1.84; Co 3.28 4.63 1.84; Co 2.46 6.95 1.86"}}, {"copies": 17, "per_nm²": 18.6, "each_further_copy_eV": {"rev-vdW-DF2": 1.75, "optB88-vdW": 1.73, "RPBE": 2.4, "range": "0.67 eV, 34% of their mean size (0.02 eV without RPBE)", "signs": "agree"}, "mean_of_all_copies_eV": {"rev-vdW-DF2": 0.36, "optB88-vdW": 0.35, "RPBE": 0.3}, "in_rev-vdW-DF2": {"copies_by_their_bonds": {"Co to 2 Al and 1 Co": 8, "Co to 2 Al and 2 Co": 5, "Co to 1 Al and 2 Co": 2, "Co to 1 Al and 1 Co": 2}, "bonds_to_the_slab_Å": {"Co–Al": "2.43 to 2.96", "Co–Co": "2.31 to 2.80"}, "to_the_nearest_other_copy_Å": "2.18 to 2.48", "contacts_of_bonding_length_between_copies": {"Co–Co": 41}, "mean_bader_charge_e": -0.23, "work_function_eV": 5.35, "moment_of_the_cell_μB": 33.05, "largest_move_of_a_slab_atom_Å": 0.19, "the_last_copy_is_bonded": "Co to 2 Al and 2 Co", "the_last_copy's_wavenumbers_cm-1": "161 167 212", "structure_Å": "Co 1.94 1.88 1.85; Co 2.92 -0.32 1.93; Co 4.70 9.31 2.01; Co -4.42 7.07 1.85; Co 3.35 6.34 2.19; Co -0.51 2.09 1.93; Co 0.51 -0.14 1.85; Co -0.02 6.08 2.09; Co 5.71 0.31 2.08; Co 5.78 4.60 1.86; Co 4.36 2.09 1.87; Co 3.33 4.14 1.85; Co 0.98 4.04 2.01; Co -1.59 4.33 1.82; Co -2.14 6.78 1.88; Co 1.55 7.59 1.99; Co -2.98 2.37 1.81"}}, {"copies": 18, "per_nm²": 19.7, "each_further_copy_eV": {"rev-vdW-DF2": 0.93, "optB88-vdW": 0.95, "RPBE": 1.31, "range": "0.38 eV, 36% of their mean size (0.02 eV without RPBE)", "signs": "agree"}, "mean_of_all_copies_eV": {"rev-vdW-DF2": 0.4, "optB88-vdW": 0.39, "RPBE": 0.35}, "in_rev-vdW-DF2": {"copies_by_their_bonds": {"Co to 1 Al and 2 Co": 6, "Co to 2 Al and 1 Co": 6, "Co to 1 Al and 1 Co": 4, "Co to 2 Al and 2 Co": 2}, "bonds_to_the_slab_Å": {"Co–Al": "2.37 to 2.96", "Co–Co": "2.32 to 2.76"}, "to_the_nearest_other_copy_Å": "2.18 to 2.42", "contacts_of_bonding_length_between_copies": {"Co–Co": 48}, "mean_bader_charge_e": -0.23, "work_function_eV": 5.35, "moment_of_the_cell_μB": 34.78, "largest_move_of_a_slab_atom_Å": 0.24, "the_last_copy_is_bonded": "Co to 1 Al and 2 Co", "the_last_copy's_wavenumbers_cm-1": "139 227 254", "structure_Å": "Co 7.07 1.81 1.82; Co 6.59 7.51 1.98; Co 2.30 8.96 1.82; Co 2.20 2.26 1.87; Co 5.15 5.79 2.28; Co 8.35 4.06 1.81; Co 0.05 9.24 2.02; Co 2.68 6.23 2.11; Co -1.46 6.24 2.23; Co 6.05 3.82 2.02; Co 4.64 1.93 1.94; Co 0.98 4.51 1.84; Co 0.59 7.00 1.81; Co 3.52 4.12 1.87; Co 8.77 0.34 1.90; Co 1.17 0.17 2.27; Co -0.07 2.35 2.10; Co 4.24 7.82 1.89"}}], "denser_layers": "With 21 copies DFT's relaxations left no such layer: a copy rose out of contact with the slab (2 starts). So the last row is where the search ended, and a real layer may saturate before or after it.", "unevenness": "In rev-vdW-DF2 these counts lie above patches of a thinner and a denser layer: 4 (2.34 eV a cell), 8 (2.71 eV a cell), 10 (2.90 eV a cell), 12 (2.40 eV a cell), 14 (1.61 eV a cell), 17 (0.41 eV a cell). Either the copies gather into islands, or the cell or the search missed a lower arrangement.", "lower_structures": ["In rev-vdW-DF2, with 17 in the cell, a start in which a copy rose out of contact with the slab ended 1.11 eV a cell lower, so that layer is at best metastable.", "In rev-vdW-DF2, with 18 in the cell, a start in which a copy rose out of contact with the slab ended 1.37 eV a cell lower, so that layer is at best metastable."], "whether_the_methods_agree_on_further_copies": {"margin_eV": 0.05, "on_each_member's_sign": {"agree": 8, "disagree": 0, "too_close_to_tell": 1}, "on_each_pair's_order": {"agree": 33, "disagree": 0, "too_close_to_tell": 3}}, "doubts": ["Some of these results are doubtful; see the notes after them."], "notes_on_the_results": {"doubts": ["The layer of 1 has a moment, but r²SCAN+rVV10 would make the whole slab a magnet. So that method ran without spin, and its energy includes rev-vdW-DF2's change with spin, of -0.68 eV.", "The layer of 1 has a moment in RPBE that differs from rev-vdW-DF2's by over 2 μB, so that energy may include the slab's own magnetism.", "The layer of 1 had the program's warning on its electronic state: unconfirmed state.", "The layer of 4 has a moment, but r²SCAN+rVV10 would make the whole slab a magnet. So that method ran without spin, and its energy includes rev-vdW-DF2's change with spin, of -1.93 eV.", "The layer of 4 has a moment in RPBE that differs from rev-vdW-DF2's by over 2 μB, so that energy may include the slab's own magnetism.", "The layer of 8 has a moment, but r²SCAN+rVV10 would make the whole slab a magnet. So that method ran without spin, and its energy includes rev-vdW-DF2's change with spin, of -2.51 eV.", "The layer of 10 has a moment, but r²SCAN+rVV10 would make the whole slab a magnet. So that method ran without spin, and its energy includes rev-vdW-DF2's change with spin, of -3.40 eV.", "The layer of 10 has a moment in RPBE that differs from rev-vdW-DF2's by over 2 μB, so that energy may include the slab's own magnetism.", "The layer of 12 has a moment, but r²SCAN+rVV10 would make the whole slab a magnet. So that method ran without spin, and its energy includes rev-vdW-DF2's change with spin, of -3.63 eV.", "The layer of 14 has a moment, but r²SCAN+rVV10 would make the whole slab a magnet. So that method ran without spin, and its energy includes rev-vdW-DF2's change with spin, of -4.46 eV.", "The layer of 14 has a moment in RPBE that differs from rev-vdW-DF2's by over 2 μB, so that energy may include the slab's own magnetism.", "The layer of 16 has a moment, but r²SCAN+rVV10 would make the whole slab a magnet. So that method ran without spin, and its energy includes rev-vdW-DF2's change with spin, of -5.00 eV.", "The layer of 16 has a moment in RPBE that differs from rev-vdW-DF2's by over 2 μB, so that energy may include the slab's own magnetism.", "The layer of 17 has a moment, but r²SCAN+rVV10 would make the whole slab a magnet. So that method ran without spin, and its energy includes rev-vdW-DF2's change with spin, of -3.72 eV.", "The layer of 17 has a moment in RPBE that differs from rev-vdW-DF2's by over 2 μB, so that energy may include the slab's own magnetism.", "The layer of 18 has a moment, but r²SCAN+rVV10 would make the whole slab a magnet. So that method ran without spin, and its energy includes rev-vdW-DF2's change with spin, of -3.57 eV.", "The layer of 18 has a moment in RPBE that differs from rev-vdW-DF2's by over 2 μB, so that energy may include the slab's own magnetism.", "The solid metal has r²SCAN+rVV10's own change with spin, which is larger than rev-vdW-DF2's. So no energy against it is given in that method where the surface takes rev-vdW-DF2's."]}, "run_times": ["a search for a fragment's layers with the learned potential PET-MAD (85 atoms): 2,120 s on 16 vCPUs (AMD EPYC).", "anneals by molecular dynamics, and relaxations with a learned potential, and not DFT, 10 runs (65 to 85 atoms): 103 to 137 s each on one shared H100.", "relaxations with a learned potential, and not DFT, 10 runs (65 to 85 atoms): 1 to 2 s each on one shared H100.", "rev-vdW-DF2 relaxation of a slab in our DFT code, 39 runs (64 to 85 atoms): 17 to 460 s each on 16 vCPUs (AMD EPYC).", "rev-vdW-DF2 single point on a slab in our DFT code, with a search for lower electronic states, 20 runs (64 to 82 atoms): 11 to 478 s each on 16 vCPUs (AMD EPYC).", "r²SCAN+rVV10 single point on a slab in our DFT code, with a search for lower electronic states, 10 runs (64 to 82 atoms): 62 to 175 s each on 16 vCPUs (AMD EPYC, Intel Xeon).", "optB88-vdW single point on a slab in our DFT code, with a search for lower electronic states, 10 runs (64 to 82 atoms): 23 to 374 s each on 16 vCPUs (AMD EPYC, Intel Xeon).", "RPBE single point on a slab in our DFT code, with a search for lower electronic states, 10 runs (64 to 82 atoms): 15 to 983 s each on 16 vCPUs (AMD EPYC, Intel Xeon).", "rev-vdW-DF2 force constants of an adsorbate by finite differences in our DFT code, 9 runs (65 to 82 atoms): 109 to 213 s each on 16 vCPUs (AMD EPYC)."]}